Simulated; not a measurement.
{"formula": "CuAuF5", "space_group": "C2/c", "property": "refractive index and optical absorption", "method": {"name": "r²SCAN+rVV10 by independent particles, moved to HSE06's gap, without excitons, local fields, phonons or spin–orbit coupling", "program": "dft", "known_error": "We have no test on magnets, and in our tests on 54 other crystals with direct gaps over 1.2 eV, it missed the refractive index measured below the gap by 3% on average."}, "notes": ["The onsets share the error of HSE06's gap. In our tests on 44 magnetic insulators of 3d metals, HSE06 missed the measured gap, mostly an edge of absorption, by 0.7 eV on average, and was usually too wide.", "The remaining notes are on the crystal's structure and ground state.", "Without a U, the gap in r²SCAN+rVV10 of a compound with moments on an open d shell can be several times too narrow.", "r²SCAN+rVV10 can choose the wrong magnetic order, or give one to a crystal that really has none."], "caution": "Some of these results are doubtful; see the notes after them.", "values": {"refractive_index_at_long_wavelengths": 1.75, "electronic_permittivity": 3.06, "refractive_index_at_589_nm": 1.79, "refractive_index_at_589_nm_by_polarisation": {"at 32° from a": 1.61, "at 35° from c": 1.87, "along b": 1.88}, "birefringence_at_long_wavelengths": 0.243, "birefringence_at_589_nm": 0.267, "abbe_number": 25, "onset_of_direct_absorption_at_1_per_μm_eV": 3.98, "onset_above_band_gap_eV": 0.06, "onset_of_direct_absorption_at_10_per_μm_eV": 4.06, "direct_absorption_at_589_nm_per_μm": 0, "efficiency_of_an_ideal_solar_cell_0.5_μm_thick_by_direct_absorption_percent": 0.0}, "structure": {"cell": {"a": 6.712, "b": 7.889, "c": 6.887, "beta": 92.76}, "sites": [["Cu", "4a", 0, 0, 0], ["Au", "4e", 0, 0.3803, 0.25], ["F", "4e", 0, 0.9003, 0.25], ["F", "8f", 0.127, 0.1934, 0.3938], ["F", "8f", 0.152, 0.448, 0.8937]], "relaxed_in": "r²SCAN+rVV10", "starting_structure": "a calculated one from the Alexandria database"}, "ground_state": {"method": "r²SCAN+rVV10", "program": "dft", "energy_above_hull_meV_per_atom": 59, "magnetic_order": "antiferromagnetic"}, "notes_on_the_results": {"notes": ["Every transition is moved up by 2.43 eV, which makes the least direct gap 3.98 eV, as in HSE06. The band gap in HSE06 is 3.91 eV, and without phonons nothing is absorbed between the two.", "The transition across r²SCAN+rVV10's least direct gap is weak: its Kane energy 2|p|²/m is 0.02 eV, as a mean over polarisations. No transition at that point up to 3.0 eV higher has a mean Kane energy of 1 eV. But absorption is strong just above that gap, so the transition across the least direct gap doesn't describe the edge.", "Some polarisation reaches 1 per μm at 3.98 eV, and at 4.44 eV all of them do, a spread of 0.46 eV. The first polarisation lies at 30° from a and the last along b, 90° apart. In between, the strongest absorption falls back to 0.22 per μm, at 4.38 eV.", "Up to 11 eV, the mean ε₂, smoothed by 0.1 eV, has 5 peaks, of which the lowest in energy and the most prominent are 0.97 at 4.1 eV, 3.3 at 5.4 eV, 3.3 at 8.4 eV and 4.2 at 9.0 eV.", "The shift exceeds the gap that it corrects, so the strength of the absorption near the edge is uncertain. Where that absorption is strong, the index is uncertain too, even at long wavelengths. In a magnet one shift for all transitions is crude, and those within an ion's own shell, which colour many such crystals, are missing. Local fields would lower the index and the absorption most for light polarised perpendicular to its chains. If p, d or f levels of Au form a band edge, spin–orbit coupling mixes them, which can brighten a weak or forbidden transition, though not one that parity forbids, and can shrink the spread between polarisations.", "The remaining notes are on the crystal's structure and ground state.", "Another structure of this formula, a measured one (COD 1510115) in space group P-1, lies 56 meV per atom below the crystal."]}, "run_times": {"this_property": ["HSE06 single point with band energies (28 atoms, 3×3×3 k-mesh, bands at 8 k-points, spin-polarised): 1.8 min on 16 vCPUs (AMD EPYC).", "r²SCAN+rVV10 single point with independent-particle optics (28 atoms, 108 k-points, 226 bands, k·p interpolation between the k-points, spin-polarised): 2.0 min on 16 vCPUs (AMD EPYC).", "r²SCAN+rVV10 single point with independent-particle optics (28 atoms, 108 k-points, 1 k-point for the optics, 40 empty bands, spin-polarised): 51 s on 16 vCPUs (AMD EPYC).", "Together these used 74 vCPU-minutes."]}}